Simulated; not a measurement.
{"formula": "Sc6Rh2In", "space_group": "Immm", "property": "electric field gradients and quadrupole couplings", "method": {"name": "r²SCAN", "program": "dft", "known_error": "In our tests on 74 crystals, none a known magnet or with a U, 83 quadrupole couplings lay typically 10% from the measured ones, but small ones can be far off, and in four salts with nearly degenerate d orbitals Fe's Mössbauer splittings were mostly 1.6 to 3 times too large."}, "notes": ["The gradients are for atoms at rest. Vzz is the tensor's principal value of largest size. A coupling is the size of eQVzz/h, for the isotope's tabulated quadrupole moment Q (Stone, IAEA, INDC(NDS)-0833, 2021). A site's number counts its element's sites in the structure's order.", "Spin–orbit coupling is left out, which can move the gradients at and beside In. In our tests it moved some heavy elements' by next to nothing, and Bi's in Bi₂Se₃ by over half.", "The gradients are those of the magnetic state, whose order, uneven filling of the orbitals or slight distortion can give a site a gradient or an asymmetry that the structure's symmetry forbids. Where it makes a site's atoms differ, the largest is given. An NQR line leaves out the hyperfine field of that order, which would split it."], "caution": "Some of these results are doubtful; see the notes after them.", "values": {"sites": {"Sc1": {"Vzz_1e21_V_per_m2": 2.5, "asymmetry": 0.27, "isotope": "45Sc", "quadrupole_coupling_size_MHz": 13.3, "highest_NQR_line_MHz": 2.83}, "Sc2": {"Vzz_1e21_V_per_m2": -1.21, "asymmetry": 0.2, "isotope": "45Sc", "quadrupole_coupling_size_MHz": 6.45, "highest_NQR_line_MHz": 1.38}, "Sc3": {"Vzz_1e21_V_per_m2": -3.79, "asymmetry": 0.02, "isotope": "45Sc", "quadrupole_coupling_size_MHz": 20.2, "highest_NQR_line_MHz": 4.32}, "Rh1": {"Vzz_1e21_V_per_m2": 17.0, "asymmetry": 0.15}, "Rh2": {"Vzz_1e21_V_per_m2": -9.06, "asymmetry": 0.91}, "In1": {"Vzz_1e21_V_per_m2": 3.37, "asymmetry": 0.42, "Vzz_axis": "along b", "isotope": "115In", "quadrupole_coupling_size_MHz": 62.9, "highest_NQR_line_MHz": 10.3}, "In2": {"Vzz_1e21_V_per_m2": 2.33, "asymmetry": 0.01, "Vzz_axis": "along c", "isotope": "115In", "quadrupole_coupling_size_MHz": 43.5, "highest_NQR_line_MHz": 7.26}}}, "structure": {"cell": {"a": 8.823, "b": 8.97, "c": 9.694}, "sites": [["Sc", "8l", 0, 0.2928, 0.2381], ["Sc", "8m", 0.1983, 0, 0.1725], ["Sc", "8n", 0.289, 0.3139, 0], ["Rh", "4g", 0, 0.1631, 0], ["Rh", "4i", 0, 0, 0.3638], ["In", "2b", 0, 0.5, 0.5], ["In", "2d", 0.5, 0, 0.5]], "relaxed_in": "r²SCAN", "starting_structure": "a calculated one from the Alexandria database"}, "ground_state": {"method": "r²SCAN", "program": "dft", "energy_above_hull_meV_per_atom": 29, "magnetic_order": "ferromagnetic", "kind_of_order_is_decided_in_this_method": false}, "notes_on_the_results": {"notes": ["By Löwdin's projections, In1's p orbital along the axis of Vzz holds 1.05 electrons, and the two across it 1.08 each on average; In2's p orbital along the axis of Vzz holds 1.02 electrons, and the two across it 0.99 each on average. These counts move charge from anions to cations, so they compare only between sites with like neighbours, and to about 0.03 electron. In our tests an imbalance of under 0.2 electron followed the gradient poorly.", "At Sc1, Sc2, Sc3, Rh1 and Rh2, a coarser mesh of k-points may change the gradient by up to a quarter, or by 0.04 × 10²¹ V/m² where it is small.", "Where the asymmetry is near 1, Vzz's sign and axis say little.", "The remaining notes are on the crystal's structure and ground state.", "DFT often gives a metal weak moments that the real one lacks, so this one's may not be real."]}, "run_times": {"this_property": ["r²SCAN single point with electric field gradients, 2 runs (18 atoms, spin-polarised): 88 s (256 k-points) and 2.0 min (500 k-points) on 16 vCPUs (AMD EPYC).", "r²SCAN single point (18 atoms, 256 k-points, spin-polarised): 92 s on 16 vCPUs (AMD EPYC).", "Together these used 79 vCPU-minutes."]}}